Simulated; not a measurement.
{"formula": "W2TeS3", "space_group": "P-6m2", "property": "band gap", "method": {"name": "HSE06, without phonons or spin–orbit coupling, but for the values that name the coupling", "program": "dft", "known_error": "In our tests on 27 semiconductors to which it gave under 1 eV, HSE06 missed the measured gap by 0.2 eV on average."}, "notes": ["The change that spin–orbit coupling makes to the gap is from HSE06 made self-consistent with it."], "caution": "The crystal's structure or ground state is in some doubt; see the notes after the results.", "values": {"band_gap_eV": 0.25, "gap_type": "indirect", "valence_top_at": "M", "conduction_bottom_at": "K", "least_direct_gap_eV": 0.69, "least_direct_gap_at": "K", "band_gap_with_spin_orbit_eV": 0.24, "least_direct_gap_with_spin_orbit_eV": 0.44}, "structure": {"cell": {"a": 3.251, "c": 25.922}, "sites": [["W", "1a", 0, 0, 0], ["W", "1b", 0, 0, 0.5], ["W", "2h", "1/3", "2/3", 0.2385], ["Te", "2h", "1/3", "2/3", 0.4259], ["S", "2g", 0, 0, 0.1793], ["S", "2g", 0, 0, 0.2978], ["S", "2h", "1/3", "2/3", 0.0593]], "relaxed_in": "r²SCAN+rVV10", "starting_structure": "a calculated one from the Alexandria database"}, "ground_state": {"method": "r²SCAN+rVV10", "program": "dft", "energy_above_hull_meV_per_atom": 74, "band_gap_eV": 0.09, "band_gap_with_spin_orbit_eV": 0.0, "magnetic_order": "none"}, "notes_on_the_results": {"notes": ["The remaining notes are on the crystal's structure and ground state.", "Learned potentials relaxed some other structures of this formula and put them higher, and DFT didn't calculate them, so one may still be lower.", "Spin–orbit coupling takes the ground state's density of states at the Fermi level from 0.00 to 0.02 per eV per atom."]}, "run_times": {"this_property": ["HSE06 single point with band energies, 4 runs (12 atoms): from 31 s (64 k-points, bands at 5 k-points) to 74 s (128 k-points, bands at 3 k-points) on 16 vCPUs (AMD EPYC), summing to 3.2 min.", "HSE06 single point, 2 runs (12 atoms): 18 s (64 k-points) and 28 s (128 k-points) on 16 vCPUs (AMD EPYC).", "HSE06+SOC single point with band energies, 2 runs (12 atoms, 64 k-points): 1.8 min (bands at 1 k-point) and 3.5 min (bands at 3 k-points) on 32 vCPUs (AMD EPYC).", "Together these used 3.9 vCPU-hours."]}}